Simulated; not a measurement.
{"material": "amorphous Nb₆₁La₁₇Ti₁₂Si₁₀ oxide", "nominal_atomic_percent": {"La": 5.28, "Nb": 18.94, "O": 68.94, "Si": 3.11, "Ti": 3.73}, "how_its_cells_were_made": "The learned potential PET-MAD-S 1.6 cooled 6 melts of about 99 atoms (starting temperature 3100 to 3800 K) at 69 to 84 K/ps, with its pressure corrected to DFT's, to 45% of their starting temperature, and then to 300 K in a few ps. VASP, in r²SCAN+rVV10 without spin, then relaxed each glass's atoms and volume at 0 K. Springs kept the hot anions from pairing. So fast a quench leaves more disorder than a real glass has, and the composition may really crystallise or unmix.", "cell": "Number 5 of 6. One cell's values scatter about the glass's.", "atoms_in_the_cell": {"La": 5, "Nb": 19, "O": 69, "Si": 3, "Ti": 4}, "structure": {"method": "A learned potential's quench, last relaxed in r²SCAN+rVV10 by our DFT code.", "cubic_cell_side_angstrom": 11.073, "positions_angstrom": {"La": [[3.14, 3.13, 6.9], [0.93, 7.23, 6.32], [3.7, 3.04, 10.93], [2.49, 10.19, 8.42], [6.78, 8.67, 1.63]], "Nb": [[7.48, 4.81, 5.43], [6.21, 4.48, 8.99], [9.09, 8.23, 9.88], [0.36, 2.45, 9.86], [3.57, 6.57, 0.66], [4.91, 0.67, 5.72], [0.04, 10.64, 4.78], [3.83, 5.83, 4.83], [9.55, 4.7, 8.55], [5.89, 0.61, 9.57], [6.14, 1.34, 2.2], [1.08, 6.48, 9.84], [10.21, 4.95, 3.04], [3.41, 9.86, 1.33], [7.36, 2.0, 7.14], [7.45, 4.61, 0.92], [5.89, 8.04, 9.14], [0.97, 7.54, 2.72], [10.45, 3.12, 5.89]], "O": [[0.44, 0.38, 3.17], [1.04, 3.71, 6.12], [5.64, 2.45, 6.25], [1.4, 2.77, 0.33], [1.83, 2.65, 2.83], [5.7, 1.48, 0.18], [10.48, 3.35, 3.95], [0.44, 10.03, 6.76], [10.62, 4.16, 10.09], [6.88, 6.11, 1.62], [9.95, 9.5, 8.82], [5.94, 9.81, 10.02], [6.76, 2.39, 8.94], [0.58, 8.82, 4.48], [3.43, 0.64, 6.86], [4.82, 8.7, 7.7], [0.68, 5.61, 2.23], [7.06, 3.05, 1.96], [7.72, 0.25, 1.8], [8.24, 2.85, 5.57], [4.39, 2.4, 2.27], [8.41, 5.17, 3.9], [7.61, 8.55, 8.05], [4.86, 7.4, 5.24], [10.02, 2.87, 8.02], [10.57, 1.21, 0.45], [4.39, 8.03, 1.65], [0.36, 0.65, 8.95], [5.04, 9.9, 5.35], [5.74, 4.93, 4.93], [7.87, 8.11, 3.54], [9.07, 6.66, 8.32], [0.32, 5.64, 8.31], [2.33, 6.75, 4.09], [1.65, 7.85, 8.82], [1.76, 7.26, 0.77], [7.55, 4.15, 7.51], [3.42, 4.01, 4.32], [6.02, 1.03, 4.01], [1.87, 2.82, 8.92], [3.86, 5.11, 1.62], [8.06, 0.55, 10.12], [9.55, 8.06, 6.12], [7.37, 7.62, 10.47], [8.11, 4.69, 9.97], [6.12, 0.38, 7.45], [2.62, 5.46, 10.25], [10.38, 8.22, 2.36], [9.7, 4.84, 6.46], [3.47, 1.52, 4.62], [6.12, 6.23, 8.38], [10.42, 7.11, 10.54], [4.7, 7.19, 10.27], [2.11, 9.12, 2.47], [4.1, 0.91, 9.36], [4.51, 3.86, 8.66], [8.99, 9.39, 0.35], [2.49, 0.52, 1.22], [10.62, 6.56, 4.19], [10.8, 1.18, 5.96], [5.1, 10.59, 1.88], [9.33, 4.64, 1.41], [3.11, 5.65, 6.47], [5.8, 4.34, 10.86], [8.64, 0.63, 7.28], [7.46, 6.57, 6.15], [2.76, 8.76, 6.33], [3.14, 9.53, 10.65], [9.4, 10.19, 4.45]], "Si": [[8.38, 7.49, 7.07], [3.31, 2.65, 3.46], [4.34, 8.65, 6.12]], "Ti": [[8.96, 0.18, 0.44], [1.05, 1.43, 1.73], [10.29, 11.0, 7.74], [9.47, 8.25, 4.14]]}}, "density": {"method": "The volume that VASP's r²SCAN+rVV10 gave after the learned potential's quench.", "known_error": "It was 4% from the measured density (root mean square) in 45 oxide glasses and dense films.", "g_per_cm3": 4.7}, "thermal_conductivity": {"method": "Calculated by the harmonic theory of Allen and Feldman, in r²SCAN+rVV10 without spin, by our plane-wave PAW DFT code. That relaxed the cell's atoms again at its volume, to 0.003 eV/Å, and found its force constants by perturbation theory, at 500 eV and Γ. They were interpolated to 4×4×4 wavevectors, with the long-ranged forces of the Born charges. A mode's diffusivity sums its couplings to the others by the heat flux, and we gave that sum's delta function a Gaussian's standard deviation of 1.1 meV, which is four spacings of the lower half of the modes. The modes have Bose–Einstein statistics, and the structure is frozen at every temperature. Anharmonicity, the long free paths of sound waves, any electrons' heat and a film's interfaces are left out.", "known_error": "It usually reads low, and it failed its check on films. For about 55 bulk oxide glasses at room temperature, it gave a median 0.8 of the measured value, and 0.65 to 1.1 for eight in ten. About a quarter of those were measured as diffusivities, which we multiplied by our own heat capacities. For 19 oxide and nitride films the median was 0.8 too, but that range was 0.5 to 1.6, and it predicted the changes between one laboratory's films no better than assuming none. In–Zn and In–Ga–Zn oxides read 0.45 to 0.75, and no oxide of Hf or Zr could be checked. Other temperatures are nearly unchecked, and the cold values can be much lower still, as Si₃N₄'s was at 100 K.", "at_300_k_w_per_m_k": 0.791, "along_x_y_and_z_at_300_k_w_per_m_k": [0.77, 0.832, 0.771], "by_temperature_w_per_m_k": {"100 K": 0.405, "150 K": 0.553, "200 K": 0.657, "250 K": 0.734, "300 K": 0.791, "400 K": 0.867, "500 K": 0.913, "600 K": 0.941}}, "dielectric_response": {"method": "Perturbation theory in r²SCAN+rVV10 by our DFT code, on a shifted 2×2×2 mesh, with the ions' part from the harmonic modes at Γ. One soft mode can dominate that part in a cell.", "known_error": "These weren't themselves checked against measurements. In 356 oxide cells both constants were a median 2% above those of a method in VASP, whose static constant erred by about 25% against measured oxides. That one was 1.6 to 1.8 times too high for five of nine films with much La or Zr, and only 0.4 to 0.6 of the four highest measured constants, those of Nb₂O₅, SrTa₂O₆, LaLuO₃ and a bismuth borate.", "electronic_dielectric_constant": 4.48, "static_dielectric_constant": 22.5, "mean_born_charges_e": {"La": 4.57, "Nb": 5.99, "O": -2.43, "Si": 4.0, "Ti": 4.73}}, "run_times": ["r²SCAN+rVV10 relaxation, perturbation theory with a field and Allen–Feldman sums in our DFT code (100 atoms): 601 s on 16 vCPUs (AMD EPYC)."]}